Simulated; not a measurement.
{"material": "amorphous Ta₅₈Bi₁₉Ti₁₆Hf₇ oxide", "nominal_atomic_percent": {"Bi": 5.95, "Hf": 2.19, "O": 68.7, "Ta": 18.15, "Ti": 5.01}, "how_its_cells_were_made": "The learned potential PET-MAD-S 1.6 cooled 6 melts of about 100 atoms (starting temperature 4000 to 4400 K) at 88 to 96 K/ps, with its pressure corrected to DFT's, to 45% of their starting temperature, and then to 300 K in a few ps. VASP, in r²SCAN+rVV10 without spin, then relaxed each glass's atoms and volume at 0 K. Springs kept the hot anions from pairing. So fast a quench leaves more disorder than a real glass has, and the composition may really crystallise or unmix.", "cell": "Number 1 of 6. One cell's values scatter about the glass's.", "atoms_in_the_cell": {"Bi": 6, "Hf": 2, "O": 68, "Ta": 18, "Ti": 5}, "structure": {"method": "A learned potential's quench, last relaxed in r²SCAN+rVV10 by our DFT code.", "cubic_cell_side_angstrom": 11.161, "positions_angstrom": {"Bi": [[2.28, 9.81, 3.15], [3.2, 8.97, 9.39], [0.96, 5.68, 5.12], [6.22, 6.21, 9.93], [6.26, 1.16, 0.55], [8.71, 6.76, 3.65]], "Hf": [[1.32, 2.02, 3.7], [6.15, 4.24, 5.79]], "O": [[0.88, 1.19, 5.68], [9.79, 9.93, 0.11], [0.93, 9.27, 4.73], [1.46, 3.1, 7.37], [6.0, 2.8, 4.29], [6.85, 9.15, 2.92], [8.0, 7.48, 10.1], [10.02, 9.0, 8.92], [1.01, 9.09, 9.98], [0.67, 11.14, 2.77], [7.22, 9.59, 8.41], [8.01, 5.0, 5.62], [2.08, 3.55, 10.45], [9.9, 6.68, 8.05], [3.89, 5.62, 10.85], [7.23, 0.74, 2.61], [2.3, 7.04, 9.26], [9.29, 5.88, 1.55], [4.86, 10.72, 1.38], [5.55, 11.16, 4.55], [2.67, 7.01, 4.4], [5.74, 7.22, 0.62], [4.98, 8.11, 8.32], [8.29, 3.38, 2.42], [4.4, 5.22, 5.58], [5.29, 7.9, 5.5], [9.76, 2.13, 7.17], [0.63, 8.88, 1.73], [7.35, 9.5, 5.74], [4.49, 7.9, 2.64], [9.26, 10.33, 3.58], [0.87, 8.21, 7.34], [3.49, 1.69, 8.51], [10.82, 2.49, 9.43], [10.91, 6.25, 3.39], [6.07, 5.37, 3.74], [5.28, 2.57, 10.25], [3.57, 2.88, 3.8], [3.89, 5.4, 2.53], [8.28, 1.05, 4.92], [9.26, 0.25, 9.28], [9.54, 8.27, 2.18], [3.39, 0.5, 6.25], [9.73, 7.67, 5.38], [9.7, 0.94, 1.63], [8.99, 4.12, 8.57], [6.29, 4.32, 7.79], [3.65, 8.56, 0.27], [10.05, 10.58, 6.39], [1.77, 6.62, 1.38], [7.34, 6.88, 7.35], [10.39, 2.02, 4.02], [5.48, 2.87, 1.56], [5.01, 2.47, 6.46], [6.98, 1.83, 8.4], [1.27, 3.88, 4.32], [10.44, 4.69, 6.53], [10.83, 6.94, 10.83], [0.74, 5.29, 8.84], [10.58, 3.92, 0.45], [7.0, 9.72, 0.13], [7.17, 4.89, 0.06], [3.82, 4.4, 8.46], [2.93, 0.62, 3.81], [1.03, 0.02, 8.27], [0.7, 0.62, 11.0], [1.36, 2.48, 1.77], [8.37, 2.55, 10.78]], "Ta": [[6.39, 8.38, 7.08], [0.22, 7.31, 9.03], [8.71, 2.09, 8.96], [0.7, 2.59, 0.05], [4.47, 6.68, 4.35], [11.07, 10.63, 9.75], [10.29, 10.23, 2.0], [8.71, 4.2, 0.8], [3.62, 6.77, 1.15], [5.72, 9.06, 1.41], [5.11, 2.85, 8.47], [10.89, 8.95, 6.04], [4.43, 1.4, 4.9], [8.31, 9.24, 9.88], [2.06, 1.29, 7.33], [7.38, 10.58, 4.21], [11.01, 7.08, 1.55], [4.99, 3.85, 2.98]], "Ti": [[11.07, 3.79, 8.02], [2.63, 5.07, 9.52], [8.81, 1.7, 3.02], [10.08, 1.15, 5.72], [8.82, 5.41, 7.25]]}}, "density": {"method": "The volume that VASP's r²SCAN+rVV10 gave after the learned potential's quench.", "known_error": "It was 4% from the measured density (root mean square) in 45 oxide glasses and dense films.", "g_per_cm3": 7.4}, "thermal_conductivity": {"method": "Calculated by the harmonic theory of Allen and Feldman, in r²SCAN+rVV10 without spin, by our plane-wave PAW DFT code. That relaxed the cell's atoms again at its volume, to 0.003 eV/Å, and found its force constants by perturbation theory, at 500 eV and Γ. They were interpolated to 4×4×4 wavevectors, with the long-ranged forces of the Born charges. A mode's diffusivity sums its couplings to the others by the heat flux, and we gave that sum's delta function a Gaussian's standard deviation of 1.1 meV, which is four spacings of the lower half of the modes. The modes have Bose–Einstein statistics, and the structure is frozen at every temperature. Anharmonicity, the long free paths of sound waves, any electrons' heat and a film's interfaces are left out.", "known_error": "It usually reads low, and it failed its check on films. For about 55 bulk oxide glasses at room temperature, it gave a median 0.8 of the measured value, and 0.65 to 1.1 for eight in ten. About a quarter of those were measured as diffusivities, which we multiplied by our own heat capacities. For 19 oxide and nitride films the median was 0.8 too, but that range was 0.5 to 1.6, and it predicted the changes between one laboratory's films no better than assuming none. In–Zn and In–Ga–Zn oxides read 0.45 to 0.75, and no oxide of Hf or Zr could be checked. Other temperatures are nearly unchecked, and the cold values can be much lower still, as Si₃N₄'s was at 100 K.", "at_300_k_w_per_m_k": 0.673, "along_x_y_and_z_at_300_k_w_per_m_k": [0.675, 0.65, 0.693], "by_temperature_w_per_m_k": {"100 K": 0.339, "150 K": 0.461, "200 K": 0.553, "250 K": 0.622, "300 K": 0.673, "400 K": 0.741, "500 K": 0.78, "600 K": 0.805}}, "dielectric_response": {"method": "Perturbation theory in r²SCAN+rVV10 by our DFT code, on a shifted 2×2×2 mesh, with the ions' part from the harmonic modes at Γ. One soft mode can dominate that part in a cell.", "known_error": "These weren't themselves checked against measurements. In 356 oxide cells both constants were a median 2% above those of a method in VASP, whose static constant erred by about 25% against measured oxides. That one was 1.6 to 1.8 times too high for five of nine films with much La or Zr, and only 0.4 to 0.6 of the four highest measured constants, those of Nb₂O₅, SrTa₂O₆, LaLuO₃ and a bismuth borate.", "electronic_dielectric_constant": 4.58, "static_dielectric_constant": 23.1, "mean_born_charges_e": {"Bi": 4.4, "Hf": 5.23, "O": -2.54, "Ta": 6.2, "Ti": 4.93}}, "run_times": ["r²SCAN+rVV10 relaxation, perturbation theory with a field and Allen–Feldman sums in our DFT code (99 atoms): 617 s on 16 vCPUs (AMD EPYC)."]}